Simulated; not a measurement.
{"material": "amorphous Hf₅₉Zr₄₁ oxynitride with 27% N", "nominal_atomic_percent": {"Hf": 21.36, "N": 17.22, "O": 46.57, "Zr": 14.84}, "how_its_cells_were_made": "The learned potential PET-MAD-S 1.6 cooled 6 melts of about 102 atoms (starting temperature 4100 to 4500 K) at 90 to 300 K/ps, with its pressure corrected to DFT's, to 45% of their starting temperature, and then to 300 K in a few ps. VASP, in r²SCAN+rVV10 without spin, then relaxed each glass's atoms and volume at 0 K. Springs kept the hot anions from pairing. So fast a quench leaves more disorder than a real glass has, and the composition may really crystallise or unmix.", "cell": "Number 3 of 6. One cell's values scatter about the glass's.", "atoms_in_the_cell": {"Hf": 21, "N": 16, "O": 46, "Zr": 14}, "structure": {"method": "A learned potential's quench, last relaxed in r²SCAN+rVV10 by our DFT code.", "cubic_cell_side_angstrom": 10.663, "positions_angstrom": {"Hf": [[3.81, 8.99, 10.51], [0.47, 6.05, 7.9], [9.74, 0.23, 2.69], [8.62, 3.68, 4.77], [6.8, 9.68, 1.04], [6.92, 2.16, 2.41], [1.05, 2.97, 10.61], [0.86, 10.43, 0.01], [8.22, 4.75, 10.18], [7.86, 0.59, 5.5], [2.91, 4.04, 7.95], [6.25, 3.39, 7.36], [8.11, 6.38, 7.1], [9.73, 7.57, 0.47], [5.3, 6.56, 1.68], [3.68, 3.85, 2.26], [4.76, 2.26, 10.07], [7.82, 1.57, 9.91], [2.46, 5.87, 0.07], [6.49, 10.01, 8.04], [2.12, 10.26, 5.07]], "N": [[7.3, 4.7, 6.06], [0.49, 1.44, 1.39], [2.75, 2.35, 9.37], [2.23, 5.91, 6.86], [6.33, 7.51, 3.23], [6.35, 2.03, 5.72], [3.67, 6.84, 9.36], [5.69, 8.15, 0.31], [8.47, 10.51, 7.33], [4.25, 3.92, 6.26], [2.38, 9.87, 9.25], [6.68, 2.78, 0.43], [1.58, 4.19, 1.57], [6.0, 1.36, 8.71], [1.38, 4.79, 9.34], [4.65, 5.31, 3.32]], "O": [[0.9, 10.32, 6.73], [10.49, 3.69, 3.85], [8.67, 9.77, 4.12], [3.43, 2.07, 1.21], [9.7, 3.2, 10.12], [9.39, 5.5, 1.09], [0.27, 1.15, 9.11], [4.78, 6.7, 5.58], [2.7, 3.59, 4.08], [1.03, 7.16, 0.66], [9.78, 4.74, 7.08], [3.36, 0.91, 6.38], [8.26, 8.42, 1.58], [10.25, 7.37, 2.67], [4.81, 3.88, 8.83], [1.36, 2.82, 7.14], [1.05, 7.87, 8.35], [2.83, 1.09, 3.81], [9.3, 6.37, 9.36], [8.04, 3.04, 8.45], [8.48, 1.72, 3.69], [8.27, 0.76, 1.28], [2.52, 9.86, 1.3], [1.79, 6.27, 3.56], [3.81, 9.37, 3.56], [6.98, 5.33, 8.55], [4.89, 0.03, 0.38], [7.14, 7.92, 8.15], [6.12, 0.13, 2.68], [4.99, 2.35, 3.09], [6.19, 9.95, 5.93], [10.06, 9.21, 9.81], [4.79, 8.92, 8.5], [0.03, 9.43, 1.59], [9.21, 2.18, 6.09], [4.18, 4.91, 0.67], [1.06, 8.93, 4.18], [7.35, 7.39, 5.48], [8.89, 5.73, 4.06], [7.19, 3.95, 3.34], [0.33, 0.85, 4.13], [3.41, 7.41, 1.41], [7.43, 10.19, 9.89], [6.71, 5.81, 0.37], [3.36, 8.87, 5.98], [9.78, 7.51, 6.82]], "Zr": [[10.09, 9.31, 7.73], [5.21, 8.56, 4.86], [2.17, 0.89, 8.03], [1.22, 2.35, 3.16], [1.67, 8.16, 2.51], [5.8, 6.91, 9.32], [4.09, 0.41, 2.3], [0.02, 5.39, 2.71], [2.93, 7.97, 7.74], [8.43, 7.77, 3.69], [10.06, 2.81, 7.74], [4.36, 2.23, 5.16], [3.16, 5.46, 5.01], [6.35, 5.66, 4.48]]}}, "density": {"method": "The volume that VASP's r²SCAN+rVV10 gave after the learned potential's quench.", "known_error": "It was 4% from the measured density (root mean square) in 45 oxide glasses and dense films.", "g_per_cm3": 8.2}, "thermal_conductivity": {"method": "Calculated by the harmonic theory of Allen and Feldman, in r²SCAN+rVV10 without spin, by our plane-wave PAW DFT code. That relaxed the cell's atoms again at its volume, to 0.003 eV/Å, and found its force constants by perturbation theory, at 500 eV and Γ. They were interpolated to 4×4×4 wavevectors, with the long-ranged forces of the Born charges. A mode's diffusivity sums its couplings to the others by the heat flux, and we gave that sum's delta function a Gaussian's standard deviation of 1.2 meV, which is four spacings of the lower half of the modes. The modes have Bose–Einstein statistics, and the structure is frozen at every temperature. Anharmonicity, the long free paths of sound waves, any electrons' heat and a film's interfaces are left out.", "known_error": "It usually reads low, and it failed its check on films. For about 55 bulk oxide glasses at room temperature, it gave a median 0.8 of the measured value, and 0.65 to 1.1 for eight in ten. About a quarter of those were measured as diffusivities, which we multiplied by our own heat capacities. For 19 oxide and nitride films the median was 0.8 too, but that range was 0.5 to 1.6, and it predicted the changes between one laboratory's films no better than assuming none. In–Zn and In–Ga–Zn oxides read 0.45 to 0.75, and no oxide of Hf or Zr could be checked. Other temperatures are nearly unchecked, and the cold values can be much lower still, as Si₃N₄'s was at 100 K.", "at_300_k_w_per_m_k": 0.876, "along_x_y_and_z_at_300_k_w_per_m_k": [0.905, 0.88, 0.844], "by_temperature_w_per_m_k": {"100 K": 0.41, "150 K": 0.581, "200 K": 0.713, "250 K": 0.808, "300 K": 0.876, "400 K": 0.961, "500 K": 1.01, "600 K": 1.04}}, "dielectric_response": {"method": "Perturbation theory in r²SCAN+rVV10 by our DFT code, on a shifted 2×2×2 mesh, with the ions' part from the harmonic modes at Γ. One soft mode can dominate that part in a cell.", "known_error": "These weren't themselves checked against measurements. In 356 oxide cells both constants were a median 2% above those of a method in VASP, whose static constant erred by about 25% against measured oxides. That one was 1.6 to 1.8 times too high for five of nine films with much La or Zr, and only 0.4 to 0.6 of the four highest measured constants, those of Nb₂O₅, SrTa₂O₆, LaLuO₃ and a bismuth borate.", "electronic_dielectric_constant": 5.48, "static_dielectric_constant": 25.3, "mean_born_charges_e": {"Hf": 4.98, "N": -3.32, "O": -2.66, "Zr": 5.07}}, "notes_on_the_results": {"remarks": ["3 of the 6 melts showed Bragg peaks at first, and ended amorphous only when cooled again, faster."]}, "run_times": ["r²SCAN+rVV10 relaxation, perturbation theory with a field and Allen–Feldman sums in our DFT code (97 atoms): 736 s on 16 vCPUs (AMD EPYC)."]}